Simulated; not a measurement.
{"formula": "Co2FeGe", "space_group": "Fm-3m", "property": "thermal expansion", "method": {"name": "the quasi-harmonic approximation to first order (Grüneisen's relation), by finite displacements in r²SCAN", "program": "The DFT code for the forces and stresses, with our own scripts for the phonons and their sums", "known_error": "In our test of r²SCAN on 24 metals, mostly elements, the mean coefficient near 300 K was typically 10% from the measured one, and nine in ten were within 27%."}, "notes": ["The phonons are frozen waves at 3 special wavevectors, in supercells of up to 16 atoms, with the crystal pulled and pushed by up to 0.8%.", "The modes and the stiffness are kept as at 0 K, so above 300 K a real crystal's coefficient usually rises further than these do.", "The full quasi-harmonic approximation, which lets the crystal soften as it swells, is no surer than the first order. Here the full approximation takes each frequency as a straight line in the strain. In our test on seven cubic crystals, a fifth to a third of its rise over the first-order value came from that simplification.", "In our test, a finer set of wavevectors typically moved the Grüneisen parameter of a group of modes by under 0.1, but by up to 0.4, and its mean frequency by up to 6%.", "The listed modes are at the volume of 0 K, and their Grüneisen parameters are for pressure from all sides. A single mode's is less sure than a group's, above all at a low frequency.", "Left out are defects, melting and other changes of phase, and any anharmonicity beyond the modes' shift with strain.", "The spins are held in their order of 0 K at every temperature, so the change of volume as that order is lost, as in Invar, is left out too, as is their heat capacity.", "In our test the first-order coefficient in plain r²SCAN was 15% too low for Ti, and 11% for Cu.", "In our test of r²SCAN on magnetic metals, the mean coefficient was 1% too high for Fe, 18% too high for Co, 19% too low for Ni (against values from memory), and 2.4 times the measured one for Cr, which is near its Néel point.", "A mean coefficient is over the directions, and at one temperature unless a range is named. The bulk moduli are Reuss's bound. Those at 0 and 300 K are the static lattice's at those temperatures' volumes, so they have only the softening that comes from swelling. The modes are grouped by frequency, and their Grüneisen parameters are weighted by heat capacity. Those, the thermal pressures and any compliances are at the volume of 0 K with zero-point motion, and the mean coefficient is the thermal pressure over three times the modulus there.", "Wavevectors q are in the reciprocal axes of the conventional cell.", "The remaining notes are on the crystal's structure and ground state.", "r²SCAN can give a metal moments that are too large, or that the real one lacks, and can choose the wrong order."], "structure": {"cell": {"a": 5.703}, "sites": [["Co", "8c", 0.25, 0.25, 0.25], ["Fe", "4a", 0, 0, 0], ["Ge", "4b", 0.5, 0.5, 0.5]], "relaxed_in": "r²SCAN", "starting_structure": "a calculated one from the Materials Project"}, "values": {"mean_linear_expansion_at_300_K_1e-6_per_K": 9.7, "mean_linear_expansion_by_temperature_1e-6_per_K": {"100 K": 5.2, "200 K": 8.7, "300 K": 9.7, "400 K": 10.1, "500 K": 10.3, "700 K": 10.4, "1000 K": 10.4, "1300 K": 10.4}, "mean_linear_expansion_from_300_to_1000_K_1e-6_per_K": 10.3, "fully_quasi_harmonic_expansion_at_300_K_1e-6_per_K": 10.2, "electrons_part_of_expansion_1e-6_per_K": -0.1, "mean_gruneisen_parameter_at_300_K": 1.83, "mean_frequency_by_third_of_the_modes_cm-1": {"lowest": 147, "middle": 210, "highest": 270}, "gruneisen_parameter_by_third_of_the_modes": {"lowest": 1.6, "middle": 1.9, "highest": 2.0}, "part_of_mean_expansion_by_third_of_the_modes_1e-6_per_K": {"lowest": 2.9, "middle": 3.4, "highest": 3.4}, "thermal_pressure_at_300_K_MPa_per_K": 6.0, "zero_point_swelling_percent_of_volume": 0.49, "volume_at_300_K_Å3_per_atom": 11.72, "density_at_300_K_g_per_cm3": 8.73, "static_bulk_modulus_GPa": 209, "bulk_modulus_at_0_K_GPa": 205, "bulk_modulus_at_300_K_GPa": 200, "heat_capacity_at_constant_pressure_at_300_K_J_per_K_mol_atoms": 23.3, "specific_heat_at_300_K_J_per_g_K": 0.379, "electrons_part_of_heat_capacity_J_per_K_mol_atoms": 0.1, "calculated_wavevectors": [{"at": "q = (1/2, 0, 0)", "percent_of_zone": 25.0, "modes_as_cm-1_and_gruneisen_parameter": [[109, 1.8], [109, 1.8], [151, 2.0], [172, 1.62], [172, 1.62], [198, 2.03], [222, 1.99], [239, 2.06], [239, 2.06], [273, 2.21], [273, 2.21], [302, 1.69]]}, {"at": "q = (1/2, 1/2, 0)", "percent_of_zone": 50.0, "modes_as_cm-1_and_gruneisen_parameter": [[102, 1.1], [140, 1.8], [162, 1.4], [178, 1.48], [203, 1.96], [216, 2.04], [221, 2.12], [225, 2.01], [250, 1.68], [269, 2.17], [270, 2.22], [274, 1.99]]}, {"at": "W", "percent_of_zone": 25.0, "modes_as_cm-1_and_gruneisen_parameter": [[155, 1.4], [161, 1.8], [161, 1.8], [184, 1.22], [186, 2.1], [195, 1.66], [195, 1.66], [204, 1.87], [267, 2.28], [277, 2.05], [280, 2.05], [280, 2.05]]}]}, "ground_state": {"method": "r²SCAN", "program": "dft", "energy_above_hull_meV_per_atom": 0, "magnetic_order": "ferromagnetic"}, "notes_on_the_results": {"notes": ["The wavevectors were chosen by the learned potential PET-OMat, which gives 10.1 × 10⁻⁶/K for the mean coefficient, on a structure that the potential relaxed and DFT didn't. In our tests such a set typically missed a denser one's mean coefficient by 1%, and one time in ten by 4%.", "No mode at these wavevectors has a negative Grüneisen parameter.", "In DFT the crystal has no imaginary mode at the wavevectors that were calculated for these numbers, near the volume that zero-point motion gives it. The electrons are smeared by 0.25 eV, which can hide an instability that comes from states near the Fermi level. The crystal is stable throughout the zone in the learned potential PET-OMat, on a structure that the potential relaxed and DFT didn't.", "A separate calculation of its harmonic spectrum, by frozen waves, found no imaginary mode at its own wavevectors."]}, "run_times": {"this_property": ["The learned potential PET-OMat, relaxation, and quasi-harmonic phonons in supercells (4-atom unit cell): 38 s on 4 vCPUs (AMD EPYC).", "r²SCAN single point, 6 runs (4 atoms, 14×14×14 k-mesh, spin-polarised): 12 to 18 s each on 4 vCPUs (AMD EPYC), summing to 93 s.", "r²SCAN single point, 10 runs (16 atoms, spin-polarised): from 35 s to 49 s (both of those: 128 k-points) on 16 vCPUs (AMD EPYC), summing to 6.8 min.", "Together these used 2.0 vCPU-hours."]}}